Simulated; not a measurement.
{"formula": "Ni2InSn2", "space_group": "Pmmn", "property": "relaxed structure and formation energy", "method": {"name": "r²SCAN", "program": "dft", "known_error": "On alloys and other crystals with few anions or none in our tests, it missed measured formation enthalpies by 0.05 eV per atom and volumes by 1.5% on average. Its competing phases and elements may have used any of our builds. Put on one zero, their energies agreed within 0.13 meV per atom in nine of ten, but about one magnetic run in fifty ended in another state."}, "notes": ["A learned potential took the relaxation's first steps, and DFT finished it. No distortion of lower symmetry was looked for, except any that an order of spins or orbitals brings, so the crystal may be unstable against one.", "The values with spin–orbit coupling rest on a further run, with no atom moved. All the others leave it out.", "The hull is built from a list of measured and predicted phases of these elements, in the same method. Most of those were relaxed by a learned potential and then loosely by DFT, which in a few left the potential's cell as it was.", "In our tests the cohesive energies of 22 transition metals missed by 0.4 eV per atom on average, and a compound carries its elements' errors in proportion.", "The states at the Fermi level are averaged over about 0.1 eV.", "A label such as Ni1 counts that element's sites, in the structure's order.", "Our list of phases has no other structure of this formula, so none was compared.", "r²SCAN puts grey tin, the reference for Sn, about 0.1 eV per atom too far below white tin, the metal (against the real difference in Mehl et al., arXiv:2010.07168). So a metal's formation energy can be about 0.1 eV too high for each Sn atom, as our fit to measured intermetallics also finds, with a wide scatter. That changes its energy above the hull only where elemental Sn is a competing phase."], "structure": {"origin_choice": 2, "cell": {"a": 4.39, "b": 4.476, "c": 9.167}, "sites": [["Ni", "2a", 0.25, 0.25, 0.0059], ["Ni", "2a", 0.25, 0.25, 0.3362], ["In", "2b", 0.25, 0.75, 0.172], ["Sn", "2b", 0.25, 0.75, 0.497], ["Sn", "2b", 0.25, 0.75, 0.8334]], "relaxed_in": "r²SCAN", "before_relaxation": {"source": "a calculated one from the Alexandria database", "space_group": "Pmmn", "origin_choice": 2, "cell": {"a": 4.464, "b": 4.539, "c": 9.243}, "sites": [["Ni", "2a", 0.25, 0.25, 0.0067], ["Ni", "2a", 0.25, 0.25, 0.3349], ["In", "2b", 0.25, 0.75, 0.1723], ["Sn", "2b", 0.25, 0.75, 0.4976], ["Sn", "2b", 0.25, 0.75, 0.8335]]}}, "values": {"formation_energy_eV_per_atom": -0.11, "energy_above_hull_meV_per_atom": 93, "cohesive_energy_eV_per_atom": 3.76, "band_gap_eV": 0.0, "states_at_fermi_level_per_eV_per_atom": 0.29, "unenhanced_sommerfeld_coefficient_mJ_per_K2_per_mol_of_atoms": 0.68, "density_g_per_cm3": 8.66, "volume_Å3_per_atom": 18.01, "magnetic_order": "none", "formation_energy_with_spin_orbit_eV_per_atom": -0.109, "band_gap_with_spin_orbit_eV": 0.0, "states_at_fermi_level_with_spin_orbit_per_eV_per_atom": 0.29, "dimensions_of_bonding": 3, "is_polar": false, "nearest_neighbours_Å": {"Ni–Sn": 2.64, "Ni–In": 2.7}, "neighbours": {"Ni1": "4 Sn (2 at 2.64 and 2 at 2.74 Å), 4 In (2 at 2.71 and 2 at 2.73 Å) and 5 Ni (1 at 3.03 and 4 at 3.14 Å)", "Ni2": "6 Sn (4 at 2.68 and 2 at 2.69 Å), 2 In at 2.70 Å and 1 Ni at 3.03 Å", "In": "6 Ni (2 at 2.70, 2 at 2.71 and 2 at 2.73 Å) and 6 Sn (1 at 2.98, 1 at 3.10 and 4 at 3.14 Å)", "Sn1": "4 Ni at 2.68 Å, 1 In at 2.98 Å and 5 Sn (1 at 3.08 and 4 at 3.14 Å)", "Sn2": "6 Ni (2 at 2.64, 2 at 2.69 and 2 at 2.74 Å), 1 Sn at 3.08 Å and 5 In (1 at 3.10 and 4 at 3.14 Å)"}, "lowest_mixture_of_other_formulas": [{"formula": "NiInSn", "space_group": "F-43m", "share_of_atoms": 0.6, "formation_energy_eV_per_atom": -0.198, "structure_is_from": "OQMD"}, {"formula": "NiSn", "space_group": "P6_3/mmc", "share_of_atoms": 0.4, "formation_energy_eV_per_atom": -0.21}], "energy_above_that_mixture_meV_per_atom": 93}, "notes_on_the_results": {"notes": ["The formation energy is relative to ferromagnetic fcc Ni, tetragonal In and grey Sn.", "No lower state came from starting with parallel spins."]}, "run_times": {"relaxation_and_ground_state": ["The learned potential PET-OMat, first guess at the structure, which DFT may not use (10 atoms): 7 s on 4 vCPUs (Intel Xeon).", "r²SCAN single point, 5 runs (10 atoms): from 17 s (48 k-points, spin-polarised) to 35 s (486 k-points) on 4 vCPUs (Intel Xeon), summing to 1.9 min.", "r²SCAN relaxation, 2 runs (10 atoms): 16 s (196 k-points, 5 steps) and 30 s (486 k-points, 4 steps) on 16 vCPUs (Intel Xeon).", "r²SCAN single point with band energies (10 atoms, 252 k-points, bands at 228 k-points): 6 s on 16 vCPUs (AMD EPYC).", "r²SCAN single point with density of states (10 atoms, 120 k-points, 960-point k-mesh for the density of states): 23 s on 16 vCPUs (Intel Xeon).", "r²SCAN+SOC single point with density of states (10 atoms, 120 k-points, 960-point k-mesh for the density of states): 68 s on 16 vCPUs (Intel Xeon).", "Together these used 46 vCPU-minutes."]}}